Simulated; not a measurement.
{"formula": "Ir2P", "space_group": "Fm-3m", "property": "electron–phonon coupling and superconductivity", "method": {"name": "Harmonic phonons and their coupling to the electrons by linear response in PBEsol, with spin–orbit coupling, and then the isotropic Eliashberg equations, with an assumed μ* of 0.13, the conventional value (arXiv:cond-mat/9604124), which we take at the phonons' root mean square energy", "program": "dft", "known_error": "In our tests on 11 heavy superconductors it gave 0.4 to 3.4 times the measured transition temperatures, and typically 0.8 times."}, "notes": ["The mesh of phonons stands for a supercell 12 Å wide. The electrons' smearing of 0.4 eV, with which the phonons were calculated, can hide a weak charge-density wave. For the sums over the Fermi surface, the phonons and their coupling were interpolated onto a much denser mesh.", "A transition temperature of zero means that none was found down to 0.1 K.", "It's in PBEsol since we don't run r²SCAN's linear response with spin–orbit coupling."], "caution": "Some of these results are doubtful; see the notes after them.", "structure": {"cell": {"a": 5.548}, "sites": [["Ir", "8c", 0.25, 0.25, 0.25], ["P", "4a", 0, 0, 0]], "relaxed_in": "r²SCAN", "starting_structure": "a measured one from the Crystallography Open Database"}, "values": {"electron_phonon_coupling_lambda": 0.29, "lambda_by_the_element_that_moves": {"Ir": 0.23, "P": 0.06}, "three_lowest_branches_share_of_lambda_percent": 51, "most_strongly_coupled_share_of_the_zone_that_gives_half_of_lambda_percent": 39, "superconducting_temperature_K": 0.0, "superconducting_temperature_at_other_mu_star_K": {"0.10": 0, "0.16": 0}, "superconducting_temperature_anisotropic_K": 0.0, "sommerfeld_coefficient_with_phonon_enhancement_mJ_per_K2_per_mol_of_formula_units": 3.5, "states_of_both_spins_at_fermi_level_per_eV_per_atom": 0.38, "plasma_energy_eV": 7.2, "root_mean_square_fermi_speed_1e6_m_per_s": 0.86, "coupling_weighted_logarithmic_mean_phonon_energy_meV": 16, "coupling_weighted_root_mean_square_phonon_energy_meV": 24, "lambda_times_mean_square_phonon_energy_meV2": 170, "phonon_energy_below_which_half_of_lambda_lies_meV": 17, "highest_phonon_energy_meV": 53}, "ground_state": {"method": "r²SCAN", "program": "dft", "energy_above_hull_meV_per_atom": 0, "magnetic_order": "none"}, "notes_on_the_results": {"notes": ["The values aren't for the structure given, but for the one to which it relaxes again in PBEsol without spin–orbit coupling, where its volume is 0.8% smaller.", "With an eighth of the points on the mesh for the Fermi surface, λ comes out within 1%. The full mesh's density of states is within 3% of the converged one. The phonons' own mesh wasn't refined. The phonons were calculated directly at none of the wavevectors that would double the primitive cell, so an instability there could be missed."]}, "run_times": {"this_property": ["PBEsol single point (3 atoms, 6×6×6 k-mesh): 2 s on 4 vCPUs (Intel Xeon).", "PBEsol relaxation, 2 runs (3 atoms): 4 s (1,024 k-points, 5 steps) and 6 s (17×17×17 k-mesh, 4 steps) on 4 vCPUs (Intel Xeon).", "PBEsol+SOC DFPT electron–phonon coupling with its ground state, Boltzmann resistivity and Eliashberg equations (3 atoms, 9×9×9 k-mesh, 3×3×3 q-mesh, 26×26×26 fine k- and q-mesh): 18 min on 16 vCPUs (Intel Xeon).", "Together these used 4.9 vCPU-hours."]}}